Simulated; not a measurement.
{"formula": "SrCoIn6", "space_group": "P4/mmm", "property": "orbital make-up of the electronic states", "method": {"name": "r²SCAN, with Löwdin's projections of the states", "program": "our DFT code", "known_error": "In our tests on 61 crystals, our DFT code and VASP agreed within 0.05 eV on a centre and 1 point on a share nine times in ten, but another choice of orbitals often changes a share by 10 to 60% of itself, and typically moves a centre by 0.1 eV, or by 0.3 for an early metal's d and 0.7 for a metal's p."}, "notes": ["Our DFT code projects the states on free atoms' orbitals, made orthogonal by Löwdin's method, and our own script averages over energy, so counts and shares are approximate.", "The remaining notes are on the crystal's structure and ground state.", "r²SCAN puts the magnetic metals Cr, Fe and Co too low in energy beside many of their compounds, so one that has been made can seem unstable, most of all where that element is among its competing phases."], "caution": "Some of these results are doubtful; see the notes after them.", "structure": {"cell": {"a": 4.578, "c": 9.545}, "sites": [["Sr", "1a", 0, 0, 0], ["Co", "1b", 0, 0, 0.5], ["In", "2h", 0.5, 0.5, 0.146], ["In", "4i", 0, 0.5, 0.3441]], "relaxed_in": "r²SCAN", "starting_structure": "a guess, made by putting other elements into a known structure and scaling its cell"}, "values": {"filled_shells": null, "shares_at_the_fermi_level_percent": null}, "ground_state": {"method": "r²SCAN", "program": "our DFT code", "energy_above_hull_meV_per_atom": 64, "magnetic_order": "antiferromagnetic"}, "notes_on_the_results": {"notes": ["A run for this analysis departs from the ground state's: a moment differs by 0.19 μB. So one of the two isn't converged, or they are in different states. For that reason its figures, which follow, don't count as the crystal's values. Filled states per atom, of the shells that this analysis covers, with their centre, and in brackets their mean energies around the 10% and the 90% mark: Co 3d, 7.9 electrons at −1.79 eV (−3.04 to −0.59); In 5s, 1.1 electrons at −5.84 eV (−8.84 to −2.02); In 5p, 2.2 electrons at −3.17 eV (−7.43 to −0.72). Energies are from the Fermi level, and states are counted down to −12 eV, or −17 for In 5s and In 5p. A shell may have gaps between its marks, and a little weight in a distant band can pull either one far out.", "A run for this analysis departs from the ground state's: a moment differs by 0.19 μB. So one of the two isn't converged, or they are in different states. For that reason its figures, which follow, don't count as the crystal's values. States at the Fermi level, per eV and per atom of each element: Sr 4d 0.166, Co 3d 1.409, In 5s 0.031 and In 5p 0.190. So the states there are 5% Sr 4d, 46% Co 3d, 6% In 5s, 38% In 5p and 4% in other orbitals. The d shell of Sr is wide enough to take in part of its neighbours' states, so its share can be too high. All the states, of both spins, per eV and atom: 0.380 at the Fermi level. Below it they average 0.405 over 0.3 eV and 0.602 over 1.5 eV, and above it 0.575 and 0.443. Within 1.5 eV of the Fermi level, and averaged over about 0.1 eV, that density is highest (0.86) at −0.90 eV. It is lowest (0.27) at +0.55 eV.", "The remaining notes are on the crystal's structure and ground state.", "Only some starts reach its moments, and DFT often gives such a metal moments that the real one lacks, so this one's may not be real."]}, "run_times": {"this_property": ["Our DFT code, r²SCAN single point with density of states, 4 runs (16 atoms, 11×11×11 k-mesh for the density of states, spin-polarised): from 47 s (6×6×6 k-mesh) to 2.3 min (9×9×9 k-mesh) on 16 vCPUs (AMD EPYC), summing to 5.5 min.", "Of these, the runs added for the analysis of the shells (methods run: r²SCAN) used 38 vCPU-minutes.", "Of these, the runs added for the analysis of the Fermi level (methods run: r²SCAN) used 49 vCPU-minutes.", "A calculation may also rest on runs that weren't added for it."]}}